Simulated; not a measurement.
{"formula": "ZrPtZn", "space_group": "Pnma", "property": "plasma frequency and Fermi velocity", "method": {"name": "r²SCAN", "program": "The DFT code and BoltzTraP2 26.3.1", "known_error": "In our tests on 28 metals, its plasma frequencies missed the measured ones by 13% in the median and were mostly too high, most of all in the magnets Fe and FeSn, at 1.7 and 2.6 times the measured."}, "notes": ["BoltzTraP2 interpolated the bands from 2934 irreducible k-points. The sums over the Fermi surface are at 300 K, without spin–orbit coupling. The plasma frequency is Drude's, unscreened. All electrons are taken to have one mean free path λ, which isn't calculated. Correlations that make electrons heavier are left out."], "caution": "The crystal's structure or ground state is in some doubt; see the notes after the results.", "values": {"plasma_frequency_eV": 3.72, "rms_fermi_velocity_1e5_m_per_s": 4.21, "resistivity_times_mean_free_path_1e-16_ohm_m2": 16.0, "lowest_plasma_frequency_eV": 2.9, "highest_plasma_frequency_eV": 4.18, "resistivity_times_mean_free_path_along_best_axis_1e-16_ohm_m2": 12.7, "resistivity_times_mean_free_path_along_worst_axis_1e-16_ohm_m2": 24.8}, "structure": {"cell": {"a": 6.502, "b": 4.229, "c": 7.601}, "sites": [["Zr", "4c", 0.0208, 0.25, 0.1874], ["Pt", "4c", 0.2431, 0.25, 0.8911], ["Zn", "4c", 0.1433, 0.25, 0.564]], "relaxed_in": "r²SCAN", "starting_structure": "a calculated one from the Alexandria database"}, "ground_state": {"method": "r²SCAN", "program": "dft", "energy_above_hull_meV_per_atom": 38, "magnetic_order": "none"}, "notes_on_the_results": {"notes": ["The plasma frequency is 4.18 eV along b, 3.95 along a and 2.90 along c, with a root mean square of 3.72. On their own k-mesh, these sums have 0.52 states per eV and atom at the Fermi level.", "The resistivity times λ is 12.7 × 10⁻¹⁶ Ω m² along b, 14.6 along a and 24.8 along c, with a harmonic mean of 16.0.", "The remaining notes are on the crystal's structure and ground state.", "The crystal lies 38 meV per atom above another structure of this formula, one from Alexandria in space group Cmcm."]}, "run_times": {"this_property": ["r²SCAN single point with band energies, 11 runs (12 atoms, 224 k-points): from 6 s (bands at 75 k-points) to 76 s (bands at 1,134 k-points) on 16 vCPUs, summing to 6.7 min.", "BoltzTraP2, band interpolation and Boltzmann transport, 5 runs (12 atoms, 8 bands): from 4 s (75 irreducible k-points) to 65 s (2,934 irreducible k-points) on 4 vCPUs (Intel Xeon), summing to 89 s.", "Together these used 1.9 vCPU-hours."]}}